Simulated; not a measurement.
{"formula": "Sr4SbBr5", "space_group": "Immm", "property": "electric field gradients and quadrupole couplings", "method": {"name": "r²SCAN+rVV10", "program": "dft", "known_error": "In our tests on 74 crystals, 83 quadrupole couplings of various elements lay typically 10% from the measured ones, and within 25% four times in five, though small ones can be far off."}, "notes": ["The gradients are for atoms at rest. Vzz is the tensor's principal value of largest size. A coupling is the size of eQVzz/h, for the isotope's tabulated quadrupole moment Q (Stone, IAEA, INDC(NDS)-0833, 2021). A site's number counts its element's sites in the structure's order.", "Spin–orbit coupling is left out, which can move the gradients at and beside Sb. In our tests it moved some heavy elements' by next to nothing, and Bi's in Bi₂Se₃ by over half.", "The remaining notes are on the crystal's structure and ground state.", "The gap of a halide in r²SCAN+rVV10 is typically 25 to 35% too narrow, by our tests."], "structure": {"cell": {"a": 4.726, "b": 8.473, "c": 17.831}, "sites": [["Sr", "4g", 0, 0.2478, 0], ["Sr", "4i", 0, 0, 0.3149], ["Sb", "2c", 0.5, 0.5, 0], ["Br", "2b", 0, 0.5, 0.5], ["Br", "8l", 0, 0.2493, 0.1724]], "relaxed_in": "r²SCAN+rVV10", "starting_structure": "a calculated one from the Alexandria database"}, "values": {"sites": {"Sr1": {"Vzz_1e21_V_per_m2": -3.59, "asymmetry": 0.25, "isotope": "87Sr", "quadrupole_coupling_size_MHz": 26.4, "highest_NQR_line_MHz": 4.39}, "Sr2": {"Vzz_1e21_V_per_m2": -1.84, "asymmetry": 0.56, "isotope": "87Sr", "quadrupole_coupling_size_MHz": 13.6, "highest_NQR_line_MHz": 2.2}, "Sb": {"Vzz_1e21_V_per_m2": 7.09, "asymmetry": 0.43, "isotope": "121Sb", "quadrupole_coupling_size_MHz": 93.1, "highest_NQR_line_MHz": 27.0}, "Br1": {"Vzz_1e21_V_per_m2": 11.2, "asymmetry": 0.42, "Vzz_axis": "along a", "isotope": "79Br", "quadrupole_coupling_size_MHz": 83.6, "highest_NQR_line_MHz": 43.0}, "Br2": {"Vzz_1e21_V_per_m2": 3.89, "asymmetry": 0.07, "Vzz_axis": "at 79° to its shortest bond (to Sr)", "isotope": "79Br", "quadrupole_coupling_size_MHz": 29.0, "highest_NQR_line_MHz": 14.5}}}, "ground_state": {"method": "r²SCAN+rVV10", "program": "dft", "energy_above_hull_meV_per_atom": 31, "magnetic_order": "none"}, "notes_on_the_results": {"notes": ["By Löwdin's projections, Br1's p orbital along the axis of Vzz holds 1.76 electrons, and the two across it 1.83 each on average; Br2's p orbital along the axis of Vzz holds 1.80 electrons, and the two across it 1.82 each on average. These counts move charge from anions to cations, so they compare only between sites with like neighbours, and to about 0.03 electron. In our tests an imbalance of under 0.2 electron followed the gradient poorly.", "The remaining notes are on the crystal's structure and ground state.", "The crystal's relaxation began in space group C2/m with 10 atoms in the primitive cell, and ended within 0.03 Å of the higher symmetry of space group Immm."]}, "run_times": {"this_property": ["r²SCAN+rVV10 single point with electric field gradients (10 atoms, 135 k-points): 5 s on 16 vCPUs (AMD EPYC).", "r²SCAN+rVV10 single point (10 atoms, 135 k-points): 18 s on 16 vCPUs (Intel Xeon).", "Together these used 6.1 vCPU-minutes."]}}